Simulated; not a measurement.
{"formula": "Zn2Si2AsP3", "space_group": "C2", "property": "point defect", "of": {"defect": "As on P's site", "site": ["P", "4c", 0.2499, 0.7595, 0.268]}, "method": {"name": "HSE06 supercell at one k-point, with the atoms held where r²SCAN left them after a search in PBEsol, and corrected for its size", "program": "VASP 6.6.1, with our DFT code for the band gap and the permittivities, and pydefect 0.10.1 for the correction", "known_error": "This sort of defect wasn't checked systematically, but donors' levels deeper than 0.1 eV were 0.3 eV from measured ones on average, and anion vacancies' 0.5 eV."}, "notes": ["VASP then ran HSE06 on one of the defect's structures and on the perfect cell, with the atoms held. Those are the states that were stable in r²SCAN or might become so, and the hybrid hasn't tested any other charge. The valence-band top is the perfect cell's highest level, moved by r²SCAN's step from its k-point to the true top, and the gap of 1.9 eV is HSE06's by our DFT code.", "An electron that might trap itself beside it wasn't sought. Only the nearest neighbours are listed, so longer bonds may be left out.", "The remaining notes are on the crystal's structure and ground state.", "The gap in r²SCAN is typically 20 to 30% too narrow, by our tests."], "caution": "Some of these results are doubtful; see the notes after them.", "structure": {"cell": {"a": 11.867, "b": 5.424, "c": 5.443, "beta": 116.99}, "sites": [["Zn", "4c", 0.1287, 0, 0.8704], ["Si", "4c", 0.1269, 0.5136, 0.3824], ["As", "2a", 0, 0.2698, 0], ["P", "2b", 0, 0.7427, 0.5], ["P", "4c", 0.2499, 0.7595, 0.268]], "relaxed_in": "r²SCAN", "starting_structure": "a calculated one from the Materials Project"}, "values": {"host_band_gap_eV": 1.9, "stable_charges": [0], "transition_levels": []}, "ground_state": {"method": "r²SCAN", "program": "our DFT code", "energy_above_hull_meV_per_atom": 4, "magnetic_order": "none"}, "notes_on_the_results": {"notes": ["Charges from +2 to −2 were calculated, in a supercell of 48 atoms whose images lie 10.1 Å apart. There, at one k-point, VASP relaxed 14 defect structures with PBEsol, and then, with r²SCAN, the best at each charge that the defect held. A relaxation stops, often at its first step in the second functional, once it is predicted to gain under 4 meV more in the first or 8 meV in the second, and that gain is counted. One that runs out of steps may have up to 50 meV left. The size correction (after Kumagai and Oba) uses a static permittivity of 11.5 to 11.6 by axis. Of two sites it is on the one that is lowest at a charge of 0, by 0.05 eV in PBEsol. Its other charges were started only there, and on another site its levels may differ.", "The defect is neutral at every Fermi level, with no level found in the gap. No positive state was found to be stable in the gap. No negative state was found to be stable in the gap.", "Counting from the valence-band top, the study from r²SCAN's energies, in the same gap, has no level in the gap.", "At a charge of 0, it has 2 Si at 2.35 Å and 2 Zn at 2.44 Å, where P had 2 Si at 2.26 Å and 2 Zn at 2.37 Å."]}, "run_times": {"this_property": ["Our DFT code, r²SCAN single point (8 atoms, 60 k-points): 5 s on 4 vCPUs (Intel Xeon).", "Our DFT code, HSE06 single point with band energies (8 atoms, 5×5×5 k-mesh, bands at 3 k-points): 59 s on 16 vCPUs (Intel Xeon).", "Our DFT code, r²SCAN single point with band energies (8 atoms, 128 k-points, bands at 4 k-points): 8 s on 4 vCPUs (Intel Xeon).", "Our DFT code, r²SCAN DFPT Γ-point phonons, permittivity and Born charges with their ground state (8 atoms, 128 k-points, 320-point k-mesh for the field's response in a reduced basis): 3.0 min on 16 vCPUs (Intel Xeon).", "pydefect, finite-size charge corrections, 12 runs: 2 s each on 4 vCPUs (AMD EPYC), summing to 24 s.", "Its runs, timed or not, include those on the perfect crystal, and the semilocal search for the defect's structures."]}}